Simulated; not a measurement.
{"formula": "CsNaAl2Cl8", "space_group": "R-3", "property": "Bader charges", "method": {"name": "r²SCAN+rVV10, with Bader's analysis of the density", "program": "our DFT code", "known_error": "In our tests on over 100 crystals, our DFT code's and VASP's mean charges of an element differed by 0.01 e in the median, and by about 0.3 e at most, in perchlorates, where our DFT code's match a calculation with all the electrons."}, "notes": ["A Bader charge is not an oxidation state: in a salt it's usually smaller, and in an alloy it also counts how the atoms share the space.", "Our own script averages the atoms' charges, and gives any maximum of the density on a bond between two like atoms of a non-metal or metalloid to those atoms.", "The remaining notes are on the crystal's structure and ground state.", "The gap of a halide in r²SCAN+rVV10 is typically 25 to 35% too narrow, by our tests."], "values": {"mean_charges_e": {"Cs": 0.89, "Na": 0.89, "Al": 2.46, "Cl": -0.84}, "mean_basin_volumes_Å3": {"Cs": 36.9, "Na": 9.4, "Al": 4.5, "Cl": 34.2}}, "structure": {"cell": {"a": 6.426, "c": 27.564}, "sites": [["Cs", "3a", 0, 0, 0], ["Na", "3b", 0, 0, 0.5], ["Al", "6c", 0, 0, 0.25], ["Cl", "6c", 0, 0, 0.3278], ["Cl", "18f", 0.0164, 0.3254, 0.7744]], "relaxed_in": "r²SCAN+rVV10", "starting_structure": "a calculated one from the Alexandria database"}, "ground_state": {"method": "r²SCAN+rVV10", "program": "our DFT code", "energy_above_hull_meV_per_atom": 0, "magnetic_order": "none"}, "run_times": {"this_property": ["Our DFT code, r²SCAN+rVV10 single point with Bader charges (12 atoms, 196 k-points): 9 s on 16 vCPUs (AMD EPYC)."]}}